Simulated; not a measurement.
{"formula": "La4FeSb2Se10", "space_group": "Pbcm", "property": "relaxed structure and ground state", "method": {"name": "PBE", "program": "dft", "in_general": "The crystal is relaxed with density functional theory in a plane-wave PAW code, using PBE, a GGA functional, with spin. DFT starts from a learned potential's guess (PET-MAD or PET-OMat) where that lies near the starting structure, and from the starting structure too where the guess goes far. A few collinear magnetic orders are tried wherever a moment survives, and the relaxation keeps the starting symmetry unless such an order lowers it. All this is at 0 K, for perfectly ordered crystals, without zero-point energy, spin–orbit coupling, a Hubbard U or long-range dispersion forces."}, "values": {"volume_Å3_per_atom": 25.61, "density_g_per_cm3": 6.27, "formation_energy_eV_per_atom": -1.273, "band_gap_eV": 0.16, "least_direct_gap_eV": 0.16, "magnetic_order": "antiferromagnetic", "net_spin_moment_μB_per_formula_unit": 0.0, "largest_atomic_spin_moment_μB": 3.05}, "structure": {"cell": {"a": 15.768, "b": 7.983, "c": 13.834}, "sites": [["La", "4c", 0.124, 0.25, 0], ["La", "4c", 0.6253, 0.25, 0], ["La", "4d", 0.1897, 0.6234, 0.25], ["La", "4d", 0.4357, 0.37, 0.25], ["Fe", "4c", 0.3771, 0.25, 0], ["Sb", "4d", 0.0336, 0.9461, 0.25], ["Sb", "4d", 0.2839, 0.0491, 0.25], ["Se", "4d", 0.1249, 0.2413, 0.25], ["Se", "4d", 0.3744, 0.7569, 0.25], ["Se", "8e", 0.0456, 0.5809, 0.1011], ["Se", "8e", 0.2058, 0.5886, 0.6011], ["Se", "8e", 0.2906, 0.0792, 0.6028], ["Se", "8e", 0.4633, 0.0833, 0.1051]], "relaxed_in": "PBE", "starting_structure": "a measured one from the Crystallography Open Database", "before_relaxation": {"space_group": "Pbcm", "cell": {"a": 15.596, "b": 7.869, "c": 13.96}, "sites": [["La", "4c", 0.1208, 0.25, 0], ["La", "4c", 0.6236, 0.25, 0], ["La", "4d", 0.188, 0.6262, 0.25], ["La", "4d", 0.4354, 0.371, 0.25], ["Fe", "4c", 0.3764, 0.25, 0], ["Sb", "4d", 0.034, 0.9507, 0.25], ["Sb", "4d", 0.2842, 0.0493, 0.25], ["Se", "4d", 0.1292, 0.2439, 0.25], ["Se", "4d", 0.3706, 0.7579, 0.25], ["Se", "8e", 0.0444, 0.5813, 0.1029], ["Se", "8e", 0.207, 0.5836, 0.6026], ["Se", "8e", 0.2885, 0.0756, 0.6027], ["Se", "8e", 0.4652, 0.0824, 0.1061]]}}, "measured": ["Measured at an unlisted temperature: a = 15.596 Å, b = 7.869 Å and c = 13.960 Å (Zhao et al., Inorganic Chemistry, 2009; COD 4303799). The relaxed volume is 1.6% larger. In the measured cell, the relaxed fractional coordinates put every atom within 0.07 Å of its measured place."], "notes_on_the_results": {"notes": ["Relaxed La₄FeSb₂Se₁₀: space group Pbcm, 68 atoms in the primitive cell, 25.61 Å³ per atom, 6.27 g/cm³", "Neighbours: La1 and La2 have 10 Se at 3.23 to 3.46 Å. La3 and La4 have 8 Se at 3.05 to 3.24 Å and 1 Sb at 3.51 to 3.56 Å. Fe has 4 Se (2 at 2.39 and 2 at 2.40 Å) [FeSe₄ tetrahedron]. Sb1 has 8 Se (4 at 2.64 to 2.99 and 4 at 3.42 to 3.57 Å) and 1 La at 3.56 Å. Sb2 has 6 Se (4 at 2.64 to 2.94 and 2 at 3.48 Å) and 1 La at 3.51 Å [2 more Se at 3.60 Å]. Se1 has 3 Sb (1 at 2.76, 1 at 2.94 and 1 at 2.99 Å) and 3 La (1 at 3.22 and 2 at 3.46 Å). Se2 has 1 Sb at 2.73 Å and 5 La at 3.10 to 3.46 Å. Se3 has 1 Sb at 2.64 Å and 3 La (1 at 3.09, 1 at 3.23 and 1 at 3.31 Å). Se4 has 2 Sb at 2.64 and 3.42 Å and 3 La (1 at 3.10, 1 at 3.27 and 1 at 3.31 Å). Se5 has 1 Fe at 2.40 Å and 4 La at 3.05 to 3.28 Å. Se6 has 1 Fe at 2.39 Å, 4 La (2 at 3.07, 1 at 3.23 and 1 at 3.34 Å) and 1 Sb at 3.48 Å. The shortest La–Fe distance is 3.71 Å.", "Formation energy: −1.273 eV per atom, from double hcp La (space group P6_3/mmc), ferromagnetic bcc Fe (space group Im-3m), rhombohedral Sb (space group R-3m) and trigonal Se (space group P3_121).", "Magnetism: antiferromagnetic, with no net moment. Spins are opposed in all of the Fe–Fe pairs at 5.56 Å and in none at 6.92 Å. The spins form (100) layers 3.9 to 11.9 Å apart, two up and two down. The moments within atomic spheres, whose radii are about 0.4 of each atom's shortest bond and so grow with it, are Fe ±3.05, Se5 ±0.06, Se6 ±0.06 μB.", "This is the lowest state found from 16 collinear starts. On the structure relaxed from parallel spins, rougher runs with fewer k-points give the states these energies in meV per Fe, by the share of Fe–Fe pairs that are opposed: this order (all at 5.56 Å, none at 6.92 Å and none at 12.54 Å), −2.1; all at 5.56 Å, none at 6.92 Å and all at 12.54 Å, −1.4; half at 5.56 Å, none at 6.92 Å and half at 12.54 Å, −0.5; parallel, 0. With the full k-points, and relaxed only where that promised a gain, this state lies 2.3 meV per Fe below parallel spins. Relaxing this order promised next to no gain, so its structure is the one to which the parallel start relaxed. The list leaves out further states, from +0.3 up.", "Band gap (PBE): 0.16 eV, direct. That is in the zone of the magnetic cell, which is twice as large as the crystal's primitive cell and folds its bands."]}, "run_times": {"this_calculation": ["The learned potential PET-OMat, first guess at the structure, which DFT may not use (68 atoms): 9 s on 4 vCPUs (AMD EPYC).", "PBE single point, 22 runs (spin-polarised): from 50 s (68 atoms, 12 k-points, light settings) to 3.5 min (136 atoms, 12 k-points) on 16 vCPUs, summing to 38 min.", "PBE single point (68 atoms, 8 k-points, light settings): 78 s on 4 vCPUs (Intel Xeon).", "PBE relaxation (68 atoms, 12 k-points, spin-polarised, 7 steps): 3.5 min on 16 vCPUs (Intel Xeon).", "PBE single point with band energies, 3 runs (136 atoms, 12 k-points, spin-polarised): from 6.2 min (bands at 15 k-points) to 17 min (bands at 39 k-points) on 16 vCPUs (AMD EPYC), summing to 32 min.", "Together these used 20 vCPU-hours."]}}